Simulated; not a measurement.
{"formula": "CaCu3Ga2Ta2O12", "space_group": "Pn-3", "property": "relaxed structure and formation energy", "method": {"name": "r²SCAN", "program": "dft", "known_error": "On oxides and halides in our tests, it missed measured formation enthalpies by 0.07 eV per atom and volumes by 1% on average. Its competing phases and elements may have used any of our builds. Put on one zero, their energies agreed within 0.13 meV per atom in nine of ten, but about one magnetic run in fifty ended in another state."}, "notes": ["A learned potential took the relaxation's first steps, and DFT finished it. No distortion of lower symmetry was looked for, except any that an order of spins or orbitals brings, so the crystal may be unstable against one.", "The values with spin–orbit coupling rest on a further run, with no atom moved and the spins started along c. All the others leave it out.", "The hull is built from a list of measured and predicted phases of these elements, in the same method. Most of those were relaxed by a learned potential and then loosely by DFT, which in a few left the potential's cell as it was.", "In our tests the cohesive energies of 22 transition metals missed by 0.4 eV per atom on average, and a compound carries its elements' errors in proportion.", "r²SCAN can choose the wrong magnetic order, or give one to a crystal that really has none."], "caution": "Some of these results are doubtful; see the notes after them.", "values": {"formation_energy_eV_per_atom": -2.187, "energy_above_hull_meV_per_atom": 47, "cohesive_energy_eV_per_atom": 5.66, "band_gap_eV": 1.64, "gap_is_direct": true, "least_direct_gap_eV": 1.64, "density_g_per_cm3": 7.4, "volume_Å3_per_atom": 10.37, "magnetic_order": "antiferromagnetic", "kind_of_order_is_decided_in_this_method": true, "net_moment_μB_per_formula_unit": 0.0, "formation_energy_with_spin_orbit_eV_per_atom": -2.185, "band_gap_with_spin_orbit_eV": 1.63, "dimensions_of_bonding": 3, "is_polar": false, "nearest_neighbours_Å": {"Cu–O": 1.97, "Ga–O": 1.98, "Ta–O": 1.99, "Ca–O": 2.62}, "neighbours": {"Ca": "12 O at 2.62 Å [CaO₁₂ icosahedron]", "Cu": "8 O (4 at 1.97 and 4 at 2.82 Å) [CuO₄ square, angles 84 to 96°; 4 more O at 3.31 Å]", "Ga": "6 O at 1.98 Å [GaO₆ octahedron]", "Ta": "6 O at 1.99 Å [TaO₆ octahedron]", "O": "2 Cu at 1.97 and 2.82 Å, 1 Ga at 1.98 Å, 1 Ta at 1.99 Å and 1 Ca at 2.62 Å"}, "shortest_distances_of_other_pairs_Å": {"Ca–Ga": 3.23, "Ca–Ta": 3.23, "Cu–Ga": 3.23, "Cu–Ta": 3.23, "Ca–Cu": 3.73, "Cu–Cu": 3.73, "Ga–Ta": 3.73}, "lowest_mixture_of_other_formulas": [{"formula": "CaTa2O6", "space_group": "Pnma", "share_of_atoms": 0.45, "formation_energy_eV_per_atom": -3.29, "structure_is_from": "the Materials Project"}, {"formula": "CuO", "space_group": "C2/c", "share_of_atoms": 0.3, "formation_energy_eV_per_atom": -0.771, "structure_is_from": "the Materials Project"}, {"formula": "Ga2O3", "space_group": "C2/m", "share_of_atoms": 0.25, "formation_energy_eV_per_atom": -2.087, "structure_is_from": "the Materials Project"}], "energy_above_that_mixture_meV_per_atom": 47}, "structure": {"origin_choice": 2, "cell": {"a": 7.458}, "sites": [["Ca", "2a", 0.25, 0.25, 0.25], ["Cu", "6d", 0.25, 0.75, 0.75], ["Ga", "4b", 0, 0, 0], ["Ta", "4c", 0.5, 0.5, 0.5], ["O", "24h", 0.0539, 0.5731, 0.7496]], "relaxed_in": "r²SCAN", "before_relaxation": {"source": "a calculated one from the Open Quantum Materials Database", "space_group": "Pn-3", "origin_choice": 2, "cell": {"a": 7.468}, "sites": [["Ca", "2a", 0.25, 0.25, 0.25], ["Cu", "6d", 0.25, 0.75, 0.75], ["Ga", "4b", 0, 0, 0], ["Ta", "4c", 0.5, 0.5, 0.5], ["O", "24h", 0.0545, 0.5736, 0.7496]]}}, "notes_on_the_results": {"notes": ["Through its 12 O, Ca shares faces with 4 Ga and 4 Ta, edges with 6 Cu, and corners with 12 Cu. Through its 8 O, Cu shares edges with 2 Ca, 4 Cu, 4 Ga and 4 Ta, and corners with 4 Ca. Through its 6 O, Ga shares faces with 2 Ca, edges with 6 Cu, and corners with 6 Ta. Through its 6 O, Ta shares faces with 2 Ca, edges with 6 Cu, and corners with 6 Ga.", "The formation energy is relative to fcc Ca, fcc Cu, α-Ga, bcc Ta and O₂ molecules.", "Another structure of this formula, one from the Materials Project in space group P-1, lies 9 meV per atom above the crystal.", "The band gap is direct, at M.", "Without a U, the gap in r²SCAN of a compound with moments on an open d shell can be several times too narrow."]}, "run_times": {"relaxation_and_ground_state": ["The learned potential PET-MAD, first guess at the structure, which DFT may not use (40 atoms): 9 s on 4 vCPUs (AMD EPYC).", "r²SCAN single point, 5 runs (40 atoms): from 15 s (3×3×3 k-mesh, light settings) to 31 s (3×3×3 k-mesh, spin-polarised, light settings) on 4 vCPUs (AMD EPYC), summing to 2.0 min.", "r²SCAN single point, 11 runs (spin-polarised): from 13 s (40 atoms, 3×3×3 k-mesh, light settings) to 54 s (40 atoms, 5×5×5 k-mesh) on 16 vCPUs (AMD EPYC), summing to 3.9 min.", "r²SCAN relaxation (40 atoms, 3×3×3 k-mesh, spin-polarised, 5 steps): 14 s on 16 vCPUs (AMD EPYC).", "r²SCAN single point with band energies, 3 runs (40 atoms, spin-polarised): from 22 s (3×3×3 k-mesh, bands at 10 k-points) to 42 s (5×5×5 k-mesh, bands at 16 k-points) on 16 vCPUs (AMD EPYC), summing to 99 s.", "r²SCAN+SOC single point with band energies (40 atoms, 3×3×3 k-mesh, bands at 10 k-points): 70 s on 16 vCPUs (AMD EPYC).", "Together these used 2.0 vCPU-hours."]}}